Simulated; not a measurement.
{"material": "amorphous SiO₂/largely crystalline HfO₂ with an oxide layer of 75% Li and 25% Y", "family": "dipole layers between amorphous silica and largely crystalline hafnia", "design": {"dopant": "Y", "codopant": "Li", "share": 75}, "added_cations_1e14_per_cm2": {"Li": 5.44, "Y": 1.81}, "method": "Learned potentials made this structure. NEP89 quenched the two films, and PET-MAD relaxed them, and then, with every mass set to 25 u, melted the middle of the stack at 5000 K, held it at 3200 K for 4.5 ps, cooled it to 1400 K in 9 ps and then to 100 K, and relaxed it. r²SCAN at 500 eV (PAW, Γ point, dipole correction) then relaxed it for up to 12 steps, towards 0.12 eV/Å. Atoms tagged 0 stayed where the potentials put them, and those tagged 2 moved as one body. The undoped stacks' and crystalline oxides' values were calculated beforehand in the DFT code, with the same PAW files. A threshold shift is the vacuum step of a blank, which is the same stack with a layer of HfO₂, less this stack's.", "check_against_measurements": "This method missed its check: for six elements, differences between mean shifts were 0.32 V off, where 0.25 was allowed and predicting no change gives 0.44. That supports a large change's direction, and not its size. The other quantities are unchecked. No measured shift was compared for Li. Measured with Y alone, in other stacks: −0.14 V for 0.1 nm of its oxide, and −0.22 V for 0.7 nm (Zheng et al., IEEE Transactions on Electron Devices, 2022).", "limits": "There is no silicon channel, gate metal or fixed charge, and the layer was put at the interface by hand. The potentials have no explicit long-range electrostatics. PET-MAD's energies favour large dipoles more than r²SCAN's do, so it probably exaggerates differences between layers. The slab's free faces can set its gap. The melt's height is fixed by an assumed volume for each oxide, which the added thickness mostly repeats.", "note": "This is one small glass. Its step scatters from glass to glass by 0.6 to 1.2 V, depending on the layer, so only the mean of many is a prediction. A state's shares are as the DFT code divides it among the atoms, and another division would give other shares.", "zero_of_the_shifts": "The blank only adds HfO₂ to HfO₂, which should shift nothing, yet its vacuum step lies 0.26 ± 0.05 V from that of the stack with no layer, for an unknown cause. So the zero of these shifts is unsure by about that much, and those from the blank were mostly more negative than the measured ones.", "threshold_shift_of_all_cells_V": {"mean": -0.751, "standard_error": 0.082, "cells": 127, "mean_from_the_stack_with_no_layer": -0.49}, "r2SCAN": {"vacuum_step_hafnia_less_silica_eV": 0.038, "slab_gap_eV": 3.454, "highest_filled_state_shares": {"Si": 0.0, "O": 0.93, "Hf": 0.05, "Y": 0.01, "Li": 0.01}, "lowest_empty_state_shares": {"Si": 0.27, "O": 0.69, "Hf": 0.01, "Y": 0.0, "Li": 0.03}, "threshold_shift_V": -1.304, "largest_force_left_eV_per_angstrom": 0.096, "dopants": {"Li": {"effective_coordination_number": 2.68, "oxygen_bond_angstrom": 1.939, "share_of_its_oxygens_on_Si": 0.41, "share_of_its_oxygens_on_Hf": 0.59}, "Y": {"effective_coordination_number": 6.02, "oxygen_bond_angstrom": 2.306, "share_of_its_oxygens_on_Si": 0.17, "share_of_its_oxygens_on_Hf": 0.83}}, "Si_O_Si_bridges": 44, "oxygens_on_one_Si": 8, "O_O_bonds": 0}, "structure_from_the_learned_potentials": {"cell_angstrom": [10.5, 10.5, 28.0], "elements": "Si O Si O O O O O O Si O O Si O O O Si O O O Si O O O Si O O O O O Si O Si Si Si Si Si Si O O O O O Si Si O O O Si O O Si O Si Si O O Si O Si O O O O Si O O O O O Si O O O O Hf O O O O Hf O O Hf O Hf Hf O O O O O Hf O Hf O Hf O Hf Hf Hf O Hf O Hf O Hf O Hf O O Hf O O Hf O Hf O O O O O O Hf Hf Hf Hf O O O O Hf O O O O O O O O O Hf O O Y O Li O O O Li Li Y O Li Li O Li", "tags": "11010110011110111000000011111010111100011100100100101001100110111001000112222112122212121111211211121212221122211211221112111221122222221111221211111111111111", "positions_angstrom": [[7.963, 4.543, 13.775], [0.407, 9.171, 12.187], [9.562, 9.841, 6.58], [8.358, 6.229, 10.254], [8.583, 8.67, 5.972], [9.132, 8.734, 10.114], [10.391, 4.356, 11.466], [3.155, 3.699, 8.135], [9.185, 4.072, 5.875], [3.837, 5.663, 11.563], [2.401, 0.524, 10.235], [2.071, 2.794, 12.044], [7.816, 7.723, 9.786], [2.905, 9.26, 7.867], [1.216, 0.516, 13.948], [6.032, 3.246, 10.22], [2.665, 9.546, 9.488], [1.441, 1.63, 7.57], [7.373, 2.01, 6.054], [2.531, 6.176, 7.585], [7.741, 3.559, 6.506], [5.068, 5.57, 7.864], [2.299, 7.861, 5.644], [6.284, 1.317, 8.326], [1.52, 1.724, 10.949], [1.146, 2.761, 9.773], [0.11, 6.85, 11.245], [4.822, 4.51, 12.112], [5.188, 9.596, 12.486], [8.574, 0.166, 7.596], [5.219, 0.564, 13.327], [7.752, 3.458, 8.162], [5.063, 8.496, 11.3], [7.086, 2.444, 9.272], [5.827, 3.268, 11.834], [0.086, 0.07, 12.944], [7.122, 0.737, 7.069], [2.515, 6.272, 5.967], [0.587, 4.054, 7.59], [5.231, 1.839, 12.304], [7.223, 3.575, 12.634], [3.618, 5.632, 9.966], [2.121, 0.061, 5.666], [1.067, 1.28, 6.002], [9.468, 5.732, 11.424], [4.037, 5.784, 5.49], [10.129, 0.573, 5.667], [1.318, 8.695, 9.805], [3.575, 5.255, 8.419], [0.416, 9.106, 7.091], [6.225, 9.35, 17.655], [7.108, 8.424, 6.67], [7.012, 5.422, 14.73], [5.492, 5.781, 6.304], [1.964, 9.177, 6.541], [4.023, 8.98, 10.162], [3.913, 0.551, 14.238], [1.657, 3.068, 8.307], [7.347, 8.009, 8.23], [1.308, 4.216, 12.448], [8.712, 5.688, 12.843], [6.373, 9.893, 6.511], [6.535, 8.166, 10.68], [2.373, 5.437, 12.185], [0.12, 8.388, 10.832], [0.985, 2.749, 5.292], [1.237, 5.369, 5.419], [8.189, 1.752, 10.17], [6.233, 7.219, 6.038], [6.572, 4.59, 5.978], [0.334, 4.105, 5.99], [9.3, 5.96, 16.754], [9.138, 10.43, 13.588], [2.284, 8.171, 20.887], [0.521, 3.238, 22.702], [4.033, 7.058, 21.174], [5.779, 5.651, 20.688], [0.794, 1.564, 19.055], [9.432, 3.03, 17.571], [7.537, 0.431, 22.639], [0.158, 7.9, 17.048], [4.029, 3.242, 22.7], [0.528, 0.429, 22.645], [4.027, 1.807, 21.176], [8.758, 8.473, 16.457], [0.533, 7.055, 21.18], [9.14, 5.204, 18.67], [7.525, 3.24, 22.698], [7.367, 4.274, 18.525], [0.848, 4.4, 18.56], [1.03, 8.652, 15.425], [0.297, 6.882, 19.016], [9.276, 4.39, 22.275], [0.129, 1.129, 11.619], [5.524, 5.171, 18.381], [2.272, 0.394, 20.69], [9.391, 1.109, 18.285], [5.785, 6.736, 17.047], [7.952, 9.998, 15.105], [2.275, 4.39, 22.276], [1.98, 10.117, 18.719], [5.777, 2.922, 20.88], [2.436, 10.141, 15.273], [4.026, 5.681, 22.642], [0.523, 1.804, 21.173], [4.039, 8.49, 22.702], [7.462, 6.885, 16.004], [10.474, 9.712, 18.178], [5.778, 4.391, 22.27], [7.533, 8.49, 22.7], [5.784, 8.174, 20.879], [4.486, 8.3, 17.515], [1.478, 6.155, 16.58], [9.276, 5.65, 20.695], [2.148, 6.049, 18.5], [5.64, 1.516, 16.794], [9.286, 9.643, 22.271], [9.287, 8.172, 20.887], [3.55, 4.489, 18.602], [3.927, 1.804, 19.08], [8.534, 0.776, 16.52], [0.538, 8.487, 22.708], [2.193, 8.237, 17.906], [2.312, 2.908, 18.34], [5.599, 0.612, 18.475], [7.528, 1.806, 21.169], [5.786, 9.64, 22.27], [7.803, 6.814, 19.005], [2.23, 3.123, 16.452], [5.78, 0.398, 20.688], [7.524, 5.683, 22.647], [7.533, 7.057, 21.175], [4.03, 0.431, 22.644], [2.274, 2.918, 20.89], [9.282, 0.397, 20.684], [2.269, 5.646, 20.692], [3.79, 8.535, 15.601], [6.889, 8.287, 14.738], [4.104, 6.87, 18.982], [5.469, 4.103, 16.774], [0.527, 5.679, 22.652], [2.284, 9.64, 22.276], [7.508, 1.406, 19.005], [9.275, 2.925, 20.882], [0.345, 4.17, 15.986], [4.454, 7.131, 11.994], [5.129, 8.353, 14.229], [2.331, 0.524, 17.015], [0.884, 4.329, 13.947], [4.014, 9.752, 18.814], [7.824, 8.57, 18.36], [9.099, 2.485, 11.563], [7.312, 2.929, 16.607], [8.771, 3.591, 14.789], [2.274, 7.191, 15.255], [8.851, 0.188, 9.622], [6.542, 0.584, 14.224], [4.27, 2.761, 16.15]]}, "structure_after_r2SCAN": {"cell_angstrom": [10.5, 10.5, 28.0], "elements": "Si O Si O O O O O O Si O O Si O O O Si O O O Si O O O Si O O O O O Si O Si Si Si Si Si Si O O O O O Si Si O O O Si O O Si O Si Si O O Si O Si O O O O Si O O O O O Si O O O O Hf O O O O Hf O O Hf O Hf Hf O O O O O Hf O Hf O Hf O Hf Hf Hf O Hf O Hf O Hf O Hf O O Hf O O Hf O Hf O O O O O O Hf Hf Hf Hf O O O O Hf O O O O O O O O O Hf O O Y O Li O O O Li Li Y O Li Li O Li", "tags": "11010110011110111000000011111010111100011100100100101001100110111001000112222112122212121111211211121212221122211211221112111221122222221111221211111111111111", "positions_angstrom": [[7.716, 4.566, 13.632], [0.357, 9.144, 12.183], [9.562, 9.841, 6.58], [8.334, 6.189, 10.146], [8.583, 8.67, 5.972], [9.078, 8.709, 10.144], [10.287, 4.296, 11.335], [3.155, 3.699, 8.135], [9.185, 4.072, 5.875], [3.718, 5.629, 11.556], [2.334, 0.456, 10.239], [1.88, 2.682, 12.077], [7.779, 7.696, 9.778], [2.905, 9.26, 7.867], [0.776, 0.654, 13.899], [5.893, 3.274, 10.101], [2.615, 9.492, 9.488], [1.441, 1.63, 7.57], [7.373, 2.01, 6.054], [2.531, 6.176, 7.585], [7.741, 3.559, 6.506], [5.068, 5.57, 7.864], [2.299, 7.861, 5.644], [6.284, 1.317, 8.326], [1.41, 1.646, 10.919], [1.16, 2.739, 9.762], [0.046, 6.804, 11.243], [4.691, 4.461, 12.063], [5.11, 9.58, 12.362], [8.574, 0.166, 7.596], [4.963, 0.543, 13.174], [7.752, 3.458, 8.162], [4.995, 8.418, 11.259], [7.026, 2.47, 9.257], [5.677, 3.23, 11.714], [-0.19, 0.043, 12.816], [7.122, 0.737, 7.069], [2.515, 6.272, 5.967], [0.587, 4.054, 7.59], [5.055, 1.799, 12.123], [7.085, 3.54, 12.48], [3.565, 5.654, 9.952], [2.121, 0.061, 5.666], [1.067, 1.28, 6.002], [9.397, 5.682, 11.34], [4.037, 5.784, 5.49], [10.129, 0.573, 5.667], [1.264, 8.634, 9.789], [3.575, 5.255, 8.419], [0.416, 9.106, 7.091], [5.826, 9.386, 17.432], [7.108, 8.424, 6.67], [6.696, 5.516, 14.418], [5.492, 5.781, 6.304], [1.964, 9.177, 6.541], [3.971, 8.886, 10.104], [3.545, 0.458, 13.891], [1.657, 3.068, 8.307], [7.347, 8.009, 8.23], [1.152, 4.143, 12.388], [8.592, 5.636, 12.725], [6.373, 9.893, 6.511], [6.465, 8.053, 10.659], [2.248, 5.337, 12.126], [0.07, 8.34, 10.832], [0.985, 2.749, 5.292], [1.237, 5.369, 5.419], [8.082, 1.809, 10.217], [6.233, 7.219, 6.038], [6.572, 4.59, 5.978], [0.334, 4.105, 5.99], [8.9, 5.955, 16.568], [8.803, 10.35, 13.287], [1.868, 8.178, 20.673], [0.105, 3.245, 22.488], [3.617, 7.064, 20.96], [5.362, 5.658, 20.474], [0.406, 1.573, 18.838], [9.035, 3.041, 17.429], [7.121, 0.438, 22.425], [-0.214, 7.919, 16.855], [3.613, 3.249, 22.487], [0.111, 0.436, 22.431], [3.61, 1.814, 20.962], [8.385, 8.475, 16.254], [0.117, 7.062, 20.967], [8.743, 5.177, 18.472], [7.108, 3.247, 22.484], [6.963, 4.262, 18.381], [0.465, 4.423, 18.331], [0.665, 8.706, 15.236], [-0.102, 6.894, 18.803], [8.859, 4.397, 22.062], [-0.05, 1.022, 11.418], [5.171, 5.236, 18.172], [1.855, 0.401, 20.477], [9.004, 1.103, 18.101], [5.383, 6.79, 16.804], [7.65, 9.984, 14.894], [1.858, 4.396, 22.062], [1.609, 10.134, 18.523], [5.36, 2.929, 20.667], [2.082, 10.176, 15.08], [3.609, 5.688, 22.428], [0.106, 1.811, 20.96], [3.623, 8.497, 22.488], [7.086, 6.888, 15.805], [10.1, 9.721, 17.975], [5.362, 4.398, 22.056], [7.116, 8.497, 22.486], [5.367, 8.181, 20.665], [4.094, 8.322, 17.313], [1.098, 6.183, 16.374], [8.86, 5.657, 20.481], [1.768, 6.074, 18.293], [5.17, 1.594, 16.636], [8.87, 9.65, 22.058], [8.87, 8.179, 20.673], [3.188, 4.516, 18.349], [3.494, 1.793, 18.886], [8.19, 0.766, 16.312], [0.121, 8.494, 22.494], [1.807, 8.242, 17.713], [1.933, 2.928, 18.152], [5.188, 0.619, 18.278], [7.112, 1.813, 20.956], [5.369, 9.646, 22.057], [7.35, 6.802, 18.767], [1.871, 3.134, 16.266], [5.364, 0.404, 20.474], [7.108, 5.69, 22.434], [7.116, 7.064, 20.961], [3.613, 0.438, 22.43], [1.858, 2.925, 20.676], [8.865, 0.404, 20.47], [1.853, 5.653, 20.478], [3.402, 8.558, 15.404], [6.541, 8.314, 14.546], [3.719, 6.894, 18.774], [5.19, 4.219, 16.519], [0.111, 5.686, 22.439], [1.868, 9.647, 22.062], [7.101, 1.409, 18.768], [8.859, 2.932, 20.668], [-0.025, 4.191, 15.852], [4.326, 7.098, 11.997], [4.759, 8.314, 14.088], [1.989, 0.525, 16.815], [0.604, 4.318, 13.83], [3.625, 9.75, 18.637], [7.411, 8.579, 18.14], [8.916, 2.566, 11.629], [6.924, 2.902, 16.474], [8.443, 3.629, 14.704], [1.914, 7.251, 15.09], [8.941, 0.284, 9.858], [6.215, 0.65, 14.166], [3.897, 2.946, 16.002]]}, "run_times": ["melt and quench of 2 cells with the learned potential PET-MAD, 64 runs (158 atoms): 1,985 to 5,179 s each on 4 vCPUs (AMD EPYC, Intel Xeon).", "r²SCAN relaxation, 127 runs (158 atoms): 90 to 595 s each on 16 vCPUs (AMD EPYC, Intel Xeon).", "HSE06 single point, 4 runs (158 atoms): 403 to 1,016 s each on 16 vCPUs (AMD EPYC, Intel Xeon)."]}